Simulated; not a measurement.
{"fragment": "CHCHCHCH(CH)O", "formula": "C5H5O", "face": "Mo(111)", "about": "Part of a network of reactions for the thermal atomic layer deposition of Mo on itself. The slab was cut from the crystal at rev-vdW-DF2's lattice (a = 3.149 Å), and is 9.7 Å thick, with its lowest 50% of atoms held. In rev-vdW-DF2 its surface energy is 8% above that of the lowest face that was tried, (110). In rev-vdW-DF2's tests of this slab with Cl, CO and an adatom, a finer k-mesh than the energies' moved an energy of adsorption by up to 0.03 eV (1.5%), a wider cell (where the site was the same) by 0.010 eV (0.6%), and more held layers by 0.06 eV (3.7%), where the percentages are of those energies' mean size.", "method": "Plane-wave PAW DFT. rev-vdW-DF2 made the structures and vibrations, from starts that learned potentials proposed, and r²SCAN+rVV10, optB88-vdW and RPBE are single points on those structures. optB88-vdW is close kin to rev-vdW-DF2, so their agreement shows little, and RPBE has no dispersion, so it binds large fragments too weakly. A star marks what is adsorbed. Each fragment is alone in its cell on a clean face, where a film that grows is crowded and rough. Energies are electronic, with no zero-point energy unless they say so. The slab is Mo84, with its lowest 42 atoms held, in a cell of 1.20 nm² by 25 Å, with a dipole correction. Its k-mesh is 2×2 shifted for structures and 3×3 shifted for energies, which are extrapolated from a Gaussian smearing of 0.2 eV. Each energy had a search for lower electronic states. rev-vdW-DF2's also tested for a magnet, and the other methods have spin only where it found one. Free molecules and solids were relaxed in rev-vdW-DF2 too, in cells and meshes of their own, and each method has one cutoff for them and the slab. Atoms count as bonded within 1.22 times the sum of their covalent radii plus 0.1 Å, and hollows of different stacking aren't told apart. Wavenumbers are with the slab held still, so by the reduced mass the stretch of a bond to one of its atoms is too low, by up to about half where that atom is much the lighter.", "search": "The learned potential PET-MAD relaxed 112 starts, which were made by docking it at random sites. It then tried 96 changes to the lowest. Another learned potential relaxed 144 more starts. DFT relaxed 5 of the proposed structures.", "known_errors": ["Against 9 binding energies of H, O and small molecules on Ru, Rh and Ir, derived from measurements, the mean absolute error was 0.33 eV (29% of the mean size) in rev-vdW-DF2, 0.49 (43%) in r²SCAN+rVV10, 0.33 (29%) in optB88-vdW and 0.29 (25%) in RPBE. In rev-vdW-DF2, all of them were too strong. RPBE's error is mostly that of NH₃ and two alkanes, which it binds too weakly or not at all. In rev-vdW-DF2, 7 differences between them of over 0.2 eV (0.61 on average) were 25% off, and 100% had the right sign. So rev-vdW-DF2 missed our pass mark (0.2 eV and 25%, with differences under 50% off and 85% right in sign). Trends between faces are barely tested. No measured case had a halogen, a precursor or a large ligand, or was on Mo or a compound.", "A random 75 early fragments were searched again, about three times as hard and from another seed. In rev-vdW-DF2 that found a state over 0.1 eV lower (3% of a mean formation energy) in 6 of them, by at most 0.8 eV. The larger ones among them had had about 50 to 65 starts on PET-MAD, where later ones have 112."], "first_starts_that_became_something_else_on_PET-MAD": {"CHCHCHCHCHO*": 12, "CHCHCHC(CH)O* + H*": 8, "CHCHCH* + CHCHO*": 3, "CHCHCC(CH)O* + 2 H*": 3, "others": 14}, "formation_energy_eV": {"reaction": "5 CH4(g) + H2O(g) → CHCHCHCH(CH)O* + 8.5 H2(g)", "rev-vdW-DF2": 3.58, "r²SCAN+rVV10": 4.01, "optB88-vdW": 3.65, "RPBE": 5.93, "range": "2.35 eV, 55% of their mean size (0.43 eV without RPBE)", "signs": "agree"}, "in_rev-vdW-DF2": {"bonded": "C to 2 Mo (×2); C to 1 Mo; C to 4 Mo; H to 1 Mo; O to 2 Mo", "bonds_to_the_slab_Å": {"C1–Mo(s)": [2.18, 2.22], "C3–Mo(s)": [2.63, 2.66], "C5–Mo(s)": [2.22], "C9–Mo(s)": [2.25, 2.27, 2.29, 2.37], "H10–Mo(s)": [2.1], "O11–Mo(s)": [2.1, 2.16]}, "own_bonds_Å": {"C1–C3": 1.44, "C3–C5": 1.44, "C5–C7": 1.51, "C7–C9": 1.54, "C9–H10": 1.17, "C7–O11": 1.46}, "bader_charge_e": -2.28, "bader_charges_e": {"C1": -0.53, "C3": -0.14, "C5": -0.23, "C7": 0.47, "C9": -0.78, "O11": -1.06}, "work_function_eV": {"clean": 4.27, "with_it": 4.07}, "d_band_centre_of_the_bonded_atoms_when_clean_eV": -0.17, "largest_move_of_a_slab_atom_Å": 0.18, "wavenumbers_cm-1": "165 215 237 269 275 319 345 398 444 498 510 530 613 656 679 773 843 861 895 945 1032 1101 1109 1217 1223 1239 1328 1384 2270 2835 2838 2945 2977", "poses_and_their_eV_above_it_on_the_structures_mesh": [["C to 2 Mo (×2); C to 1 Mo; C to 4 Mo; H to 1 Mo; O to 2 Mo", 0.0], ["C to 2 Mo (×2); C to 1 Mo; C to 4 Mo; H to 1 Mo; O to 2 Mo", 0.02], ["C to 3 Mo; H to 1 Mo (×2); C to 1 Mo (×2); C to 4 Mo; O to 2 Mo", 0.28], ["C to 3 Mo (×2); C to 2 Mo (×2); O to 2 Mo", 0.42], ["C to 2 Mo (×3); C to 1 Mo; C to 4 Mo; H to 1 Mo; O to 2 Mo", 0.44]], "structure_Å": "C1 0.00 0.00 1.37; H2 0.90 0.47 1.82; C3 -1.23 0.53 1.88; H4 -1.16 1.49 2.42; C5 -2.54 -0.05 1.90; H6 -3.22 0.39 2.66; C7 -2.81 -1.53 1.71; H8 -2.70 -2.06 2.67; C9 -1.92 -2.21 0.65; H10 -1.14 -2.86 1.22; O11 -4.20 -1.71 1.30; Mo(s) -0.54 0.62 -0.69; Mo(s) 0.26 -1.77 0.12; Mo(s) -3.06 1.11 0.08; Mo(s) -2.23 -1.37 -1.44; Mo(s) -1.38 -3.95 -0.68; Mo(s) -3.91 -3.37 0.05; Mo(s) -4.80 -0.89 -0.61"}, "run_times": ["a search for a fragment's poses with the learned potential PET-MAD (95 atoms): 750 s on 16 vCPUs (AMD EPYC).", "relaxations with a learned potential, and not DFT (95 atoms): 29 s on one shared H100.", "rev-vdW-DF2 relaxation of a slab, 6 runs (84 to 95 atoms): 71 to 451 s each on 16 vCPUs (AMD EPYC, Intel Xeon).", "rev-vdW-DF2 single point on a slab, with a search for lower electronic states, 3 runs (84 to 95 atoms): 55 to 929 s each on 16 vCPUs (AMD EPYC, Intel Xeon).", "r²SCAN+rVV10 single point on a slab, with a search for lower electronic states, 2 runs (84 to 95 atoms): 183 to 525 s each on 16 vCPUs (AMD EPYC, Intel Xeon).", "optB88-vdW single point on a slab, with a search for lower electronic states, 2 runs (84 to 95 atoms): 81 to 83 s each on 16 vCPUs (AMD EPYC, Intel Xeon).", "RPBE single point on a slab, with a search for lower electronic states, 2 runs (84 to 95 atoms): 168 to 249 s each on 16 vCPUs (Intel Xeon).", "rev-vdW-DF2 force constants of an adsorbate by finite differences in the DFT code, 2 runs (95 atoms): 595 to 2,043 s each on 16 vCPUs (AMD EPYC, Intel Xeon)."]}